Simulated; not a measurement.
{"formula": "HfRh3B", "space_group": "Pm-3m", "property": "Seebeck coefficient against doping and temperature", "of": {"carriers": "electrons"}, "method": {"name": "Boltzmann equation at a constant relaxation time, on r²SCAN's bands with spin–orbit coupling", "program": "The DFT code and BoltzTraP2 26.3.1", "known_error": "In our tests on six undoped semimetals at 300 K, it had the wrong sign in four, and missed the measured coefficients by 9 to 177 μV/K. In later tests with the DFT code on ScAs and WSi₂, whose bands overlap by over 1 eV, it had the right signs, and missed their small coefficients by up to 7 μV/K. In our tests on 18 doped crystals with gaps under 1 eV in r²SCAN, it missed 76 measured coefficients by 24 μV/K in the median, and nine in ten by under 100."}, "notes": ["BoltzTraP2 interpolated the bands from 202 k-points that symmetry leaves distinct, and misses further points near the edges by about 1 meV.", "The undoped values hang on the gap, and the coefficient above all on the assumption that electrons and holes have the same relaxation time.", "Each mass is that of one parabolic band with as many electrons and the same conductivity or Seebeck coefficient. Those are of the electrons alone, and count the undoped crystal's own among them.", "While one sign of carrier conducts, the coefficient depends on how the relaxation time changes with energy, and not on its length. The second set of values has scattering in proportion to the density of states, which in doped crystals missed measurements by more, nearly always falling short, and sometimes had the wrong sign.", "Doping only moves the Fermi level in the static crystal's bands, which is crude at 10²¹ per cm³. Phonon drag and polarons are left out, and whether the crystal can be so doped or so heated isn't calculated."], "caution": "Some of these results are doubtful; see the notes after them.", "structure": {"cell": {"a": 4.096}, "sites": [["Hf", "1a", 0, 0, 0], ["Rh", "3c", 0, 0.5, 0.5], ["B", "1b", 0.5, 0.5, 0.5]], "relaxed_in": "r²SCAN", "starting_structure": "a calculated one from the Materials Project"}, "values": {"net_doping_per_cm3": [1e+18, 1e+19, 1e+20, 1e+21], "seebeck_coefficient_microvolt_per_K": {"300 K": [-5, -49, -56, null], "600 K": [-15, -25, -81, null], "900 K": [-21, -25, -63, null]}, "seebeck_coefficient_with_scattering_by_density_of_states_microvolt_per_K": {"300 K": [-139, -124, -30, null], "600 K": [-95, -91, -53, null], "900 K": [-73, -71, -55, null]}, "conductivity_over_relaxation_time_1e18_per_ohm_m_s": {"300 K": [2.1, 2.4, 9.7, null], "600 K": [7.3, 7.4, 11, null], "900 K": [14, 14, 16, null]}, "undoped_seebeck_coefficient_microvolt_per_K": {"300 K": 0, "600 K": -13, "900 K": -20}, "undoped_seebeck_coefficient_with_scattering_by_density_of_states_microvolt_per_K": {"300 K": -140, "600 K": -95, "900 K": -73}, "undoped_conductivity_over_relaxation_time_1e18_per_ohm_m_s": {"300 K": 2.1, "600 K": 7.3, "900 K": 14}, "undoped_carriers_of_each_sign_per_cm3": {"300 K": 1.6e+19, "600 K": 5.8e+19, "900 K": 1.3e+20}, "fermi_level_above_the_conduction_band_bottom_eV": {"300 K": [0.03, 0.04, 0.16, null], "600 K": [0.09, 0.1, 0.16, null], "900 K": [0.15, 0.15, 0.19, null]}, "conductivity_mass_in_electron_masses": {"300 K": [0.29, 0.29, 0.29, null], "600 K": [0.3, 0.3, 0.31, null], "900 K": [0.33, 0.33, 0.34, null]}, "seebeck_mass_in_electron_masses": {"300 K": [0.48, 0.47, 0.41, null], "600 K": [0.44, 0.44, 0.45, null], "900 K": [0.49, 0.5, 0.51, null]}, "highest_power_factor_over_relaxation_time_1e10_W_per_m_K2_s": {"300 K": 3.5, "600 K": 12, "900 K": 22}, "doping_at_that_power_factor_per_cm3": {"300 K": 5e+19, "600 K": 4e+20, "900 K": 6e+20}, "seebeck_coefficient_at_that_power_factor_microvolt_per_K": {"300 K": -80, "600 K": -65, "900 K": -77}, "gap_of_these_bands_eV": 0.05}, "ground_state": {"method": "r²SCAN", "program": "dft", "energy_above_hull_meV_per_atom": 43, "magnetic_order": "none"}, "notes_on_the_results": {"notes": ["The undoped crystal's own electrons and holes change the coefficient by 10 μV/K or more up to 10¹⁹ per cm³ at 300 K, up to 10²⁰ at 600 K and up to 10²⁰ at 900 K, and the second set's often at heavier doping and lower temperature too. Those values hang on the gap, and on giving electrons and holes the same relaxation time. r²SCAN usually makes a gap too narrow. HSE06 gives these bands a gap of 0.11 eV.", "The bands have a gap of 0.05 eV, against an overlap of 0.18 eV without spin–orbit coupling. A narrow gap or an overlap can change much with the method, and these results with it.", "Within 0.3 eV of their bottom, the conduction bands have minima at Γ (one valley, shared by 2 bands) and at R (one valley, shared by 2 bands, 0.28 eV higher). Valleys with a barrier of under 15 meV between them count as one.", "If the real crystal has a gap, even HSE06 may leave it too narrow or closed, since the structure was relaxed without one, which can move the bonds that set it.", "A null Seebeck coefficient at one doping is where the Fermi level would lie over 0.5 eV beyond the gap, which wasn't calculated.", "The highest power factor is sought among the dopings of 10¹⁷ to 10²¹ per cm³ that give the coefficient the carriers' own sign, and leave the Fermi level within 0.5 eV of the gap. At 300, 600 and 900 K its coefficient is under 100 μV/K in size, so the carriers' own conduction of heat would leave a poor thermoelectric.", "The remaining notes are on the crystal's structure and ground state.", "The ground state's bands, in r²SCAN, touch or overlap only slightly, and that functional can close a real gap."]}, "run_times": {"this_property": ["r²SCAN+SOC single point with band energies, 2 runs (5 atoms, 686 k-points): 13 s (bands at 35 k-points) and 14 s (bands at 3 k-points) on 4 vCPUs (AMD EPYC).", "r²SCAN+SOC single point with band energies, 2 runs (5 atoms, 686 k-points): 9 s (bands at 77 k-points) and 12 s (bands at 119 k-points) on 16 vCPUs (AMD EPYC).", "BoltzTraP2, band interpolation and Boltzmann transport (5 atoms, 6 bands, 202 irreducible k-points): 20 s on 4 vCPUs (AMD EPYC).", "BoltzTraP2, band interpolation and search for valleys (5 atoms, 6 bands, 202 irreducible k-points): 24 s on 4 vCPUs (AMD EPYC).", "Together these used 10 vCPU-minutes."]}}